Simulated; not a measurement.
{"formula": "TlAcSnCl6", "space_group": "P4_2nm", "property": "orbital make-up of the electronic states", "method": {"name": "r²SCAN+rVV10, with Löwdin's projections of the states", "program": "our DFT code", "known_error": "In our tests on 61 crystals, our DFT code and VASP agreed within 0.05 eV on a centre and 1 point on a share nine times in ten, but another choice of orbitals often changes a share by 10 to 60% of itself, and typically moves a centre by 0.1 eV, or by 0.3 for an early metal's d and 0.7 for a metal's p."}, "notes": ["Our DFT code projects the states on free atoms' orbitals, made orthogonal by Löwdin's method, and our own script averages over energy, so counts and shares are approximate.", "A shell's centre is the mean energy of the middle 80% of its filled states, over all its element's atoms, and its marks are the means around their 10% and 90% points. Its count includes its share of the bonds, so a formally empty shell has one too.", "Energies are from the valence-band top, and states are counted down to −12 eV, or −17 for Tl 6s, Tl 6p, Ac 6d, Sn 5s, Sn 5p and Cl 3p. A shell may have gaps between its marks, so its centre is a mean and needn't be a level. Weight in a distant band can pull a mark far out, and the centre too.", "The shares of the highest filled and the lowest empty state are means over any states that are degenerate with them. Those within 0.3 eV can differ, since a flatter band nearby can outweigh that state.", "The rest of the states lies in shells that aren't named, such as most elements' outer s, or in no orbital, as between the atoms. Most metals' empty p shells aren't projected on, so their neighbours' counts and shares take in part of that weight.", "The d shell of Ac is wide enough to take in part of the neighbours' states, so its weight in the filled states can be too high.", "The f shell of Ac is empty in the free atom, so its count is mixed in from other states, and its weight in the filled states depends much on the projection.", "These states are calculated without spin–orbit coupling, which would split Sn 5p and Tl 6p.", "The remaining notes are on the crystal's structure and ground state.", "Without spin–orbit coupling, the gap in r²SCAN+rVV10 of a halide of Tl or Pb is typically about 10% too narrow.", "With spin–orbit coupling a gap in r²SCAN+rVV10 is usually too narrow, so it needn't be nearer the real one than the gap without."], "values": {"filled_shells": {"Tl 6s": {"electrons_per_atom": 2.0, "centre_eV": -3.23, "lower_mark_eV": -4.8, "upper_mark_eV": -0.7}, "Tl 6p": {"electrons_per_atom": 0.7, "centre_eV": null, "lower_mark_eV": null, "upper_mark_eV": -2.1}, "Ac 6d": {"electrons_per_atom": 1.5, "centre_eV": null, "lower_mark_eV": null, "upper_mark_eV": -1.7}, "Ac 5f": {"electrons_per_atom": 0.4, "centre_eV": -2.27, "lower_mark_eV": -3.8, "upper_mark_eV": -1.1}, "Sn 5s": {"electrons_per_atom": 1.9, "centre_eV": -4.45, "lower_mark_eV": -6.9, "upper_mark_eV": -0.3}, "Sn 5p": {"electrons_per_atom": 1.3, "centre_eV": null, "lower_mark_eV": null, "upper_mark_eV": -2.8}, "Cl 3p": {"electrons_per_atom": 5.4, "centre_eV": -2.45, "lower_mark_eV": -3.8, "upper_mark_eV": -1.5}}, "shares_within_0.3_eV_of_the_valence_band_top_percent": {"Cl 3p": 57, "Sn 5s": 27, "Tl 6s": 9, "Ac 6d": 3, "Ac 5f": 1, "Tl 6p": 1, "the rest": 2}, "shares_within_0.3_eV_of_the_conduction_band_bottom_percent": {"Sn 5p": 53, "Tl 6p": 13, "Ac 6d": 12, "Cl 3p": 8, "Ac 5f": 2, "the rest": 13}, "shares_of_the_highest_filled_state_percent": {"Cl 3p": 57, "Sn 5s": 23, "Tl 6s": 16, "Ac 5f": 2, "the rest": 2}, "shares_of_the_lowest_empty_state_percent": {"Sn 5p": 43, "Tl 6p": 20, "Ac 6d": 13, "Cl 3p": 4, "Ac 5f": 1, "the rest": 18}}, "structure": {"cell": {"a": 6.867, "c": 13.483}, "sites": [["Tl", "2a", 0, 0, 0], ["Ac", "2a", 0, 0, 0.333], ["Sn", "2a", 0, 0, 0.6663], ["Cl", "4c", 0.1822, 0.1822, 0.5034], ["Cl", "4c", 0.2087, 0.2087, 0.1802], ["Cl", "4c", 0.2044, 0.2044, 0.819]], "relaxed_in": "r²SCAN+rVV10", "starting_structure": "a calculated one from the Alexandria database"}, "ground_state": {"method": "r²SCAN+rVV10", "program": "our DFT code", "energy_above_hull_meV_per_atom": 139, "magnetic_order": "none"}, "notes_on_the_results": {"notes": ["Part of Tl 6p lies far down, among the s bands, which pull its lower mark down to −15.2 eV, and can pull its centre too, which comes out at −5.24 eV, so neither is given as a value.", "Part of Ac 6d lies far down, among the s bands, which pull its lower mark down to −14.7 eV, and can pull its centre too, which comes out at −5.10 eV, so neither is given as a value.", "Part of Sn 5p lies far down, among the s bands, which pull its lower mark down to −14.8 eV, and can pull its centre too, which comes out at −4.90 eV, so neither is given as a value."]}, "run_times": {"this_property": ["Our DFT code, r²SCAN+rVV10 single point with density of states (18 atoms, 48 k-points, 320-point k-mesh for the density of states): 2.1 min on 16 vCPUs (Intel Xeon)."]}}